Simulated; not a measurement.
{"material": "Zr(0001) on TaB(101) (CrB structure)", "family": "metal films on borides", "design": {"metal": "Zr(0001)", "substrate": "TaB(101)"}, "interface": "Zr(0001) on TaB(101) (CrB structure)", "metal_structure": "hcp", "model": "A clean film on a clean face, at 0 K. It is strained to a common cell with at least six of its atoms to a layer, and never to a smaller one or a multiple of that, even where the two lattices match, so it usually meets the face at many different sites. The work of adhesion is the work to part them, or twice the metal's surface energy if that is less. The contact angle follows from it by the Young–Dupré equation.", "method": "r²SCAN+rVV10 with PAW at 450 eV, in the DFT code. The learned potential PET-MAD searched for the face's reconstruction and the film's placing, and DFT relaxed the lowest that it found, with the ceramic's lower half held and the film's outer layers rigid. There is no dipole correction. Each material's crystal and surface energy, and an insulator's band edges, were calculated once beforehand, and aren't among this design's timed runs.", "check_against_measurements": {"summary": "The work of adhesion was compared with published wetting, mostly read at second hand (Samsonov 1973, Passerone 2006 and 2007, and others). Nearly all is of liquid drops, whose works were divided by 0.78, the median ratio of the liquids' measured tensions to the calculated surface energies. On 18 pairs, changes were 1.21 J/m² off, against 1.36 for predicting none. All 18 were calculated to wet fully, though 13 were measured at over 90°, perhaps on oxidised faces. Each value is then twice the metal's surface energy, whatever the substrate. With one disputed pair, Cu on TiB₂, the method is no better than predicting no change. The height is unchecked. Those pairs are all on TiB₂, ZrB₂ and HfB₂, so the other borides are unchecked, as are films of Sb, Bi and compounds.", "properties": {"work of adhesion": {"bar": "missed, with an error in a change of 1.21 J/m² where at most 0.45 was allowed, and 55% of signs right where 80% were needed", "least_change_taken_as_resolved": "1.3 J/m²"}}}, "work_of_adhesion_J_per_m2": 3.9, "work_to_part_J_per_m2": 4.29, "work_to_part_before_sides_relax_J_per_m2": 4.95, "work_to_part_by_PET_MAD_J_per_m2": 4.11, "given_back_as_sides_relax_J_per_m2": {"film": 0.49, "ceramic": 0.18}, "contact_angle_degrees": 0, "metal_surface_energy_J_per_m2": 1.95, "ceramic_surface_energy_mean_of_both_faces_J_per_m2": 3.74, "first_layer_above_highest_ceramic_atom_angstrom": 1.85, "first_layer_to_nearest_ceramic_atom": {"Zr–Ta": {"least_angstrom": 2.81, "mean_angstrom": 2.94, "film_atoms": 9, "film_atoms_near_the_least": 9, "near_means_within_angstrom": 0.35}, "Zr–B": {"least_angstrom": 2.33, "mean_angstrom": 2.59, "film_atoms": 9, "film_atoms_near_the_least": 7, "near_means_within_angstrom": 0.35}}, "in_the_top_angstrom_of_a_cell_of_the_bare_face": "4 B and 2 Ta", "area_angstrom2": 78.7, "film_principal_strains": [0.0316, -0.0635], "angle_as_laid_between_film_shortest_in_plane_bond_and_face_shortest_repeat_degrees": 0.0, "k_mesh": [3, 3, 1], "crystals": ["TaB is indexed in Cmcm, with a = 3.272 Å, b = 8.666 Å, c = 3.150 Å, as DFT relaxed it. It started from the Crystallography Open Database's entry 2310099, which PET-MAD relaxed first."], "structure_relaxed_by_PET_MAD": {"cell_angstrom": [[-9.084, 0.0, 0.0], [-4.542, -8.666, 0.0], [0.0, 0.0, 28.803]], "elements": ["Ta", "Ta", "Ta", "Ta", "B", "B", "B", "B", "Ta", "Ta", "Ta", "Ta", "B", "B", "B", "B", "Ta", "Ta", "B", "B", "Ta", "Ta", "B", "B", "Ta", "Ta", "Ta", "Ta", "B", "B", "B", "B", "Ta", "Ta", "Ta", "Ta", "B", "B", "B", "B", "Ta", "Ta", "Ta", "Ta", "B", "B", "B", "B", "Ta", "Ta", "Ta", "Ta", "B", "B", "B", "B", "Ta", "Ta", "Ta", "Ta", "B", "B", "B", "B", "Zr", "Zr", "Zr", "Zr", "Zr", "Zr", "Zr", "Zr", "Zr", "Zr", "Zr", "Zr", "Zr", "Zr", "Zr", "Zr", "Zr", "Zr", "Zr", "Zr", "Zr", "Zr", "Zr", "Zr", "Zr", "Zr", "Zr", "Zr", "Zr", "Zr", "Zr", "Zr", "Zr", "Zr", "Zr", "Zr"], "positions_angstrom": [[-8.434, -3.059, 5.518], [-3.892, -3.059, 5.518], [-6.163, -1.276, 5.521], [-1.621, -1.276, 5.521], [-8.414, -0.603, 5.5], [-3.872, -0.603, 5.5], [-6.143, -3.732, 5.5], [-10.686, -3.732, 5.5], [-7.248, -7.443, 6.586], [-11.79, -7.443, 6.586], [-4.977, -5.557, 6.587], [-9.519, -5.557, 6.587], [-7.236, -4.923, 6.371], [-2.694, -4.923, 6.371], [-4.965, -8.078, 6.371], [-9.507, -8.078, 6.371], [-8.359, -1.273, 7.738], [-3.816, -1.273, 7.738], [-8.364, -3.8, 7.72], [-3.822, -3.8, 7.72], [-6.088, -3.06, 7.738], [-10.63, -3.06, 7.738], [-6.093, -0.533, 7.721], [-1.551, -0.533, 7.721], [-4.916, -7.405, 8.835], [-9.458, -7.405, 8.835], [-7.187, -5.595, 8.835], [-11.729, -5.595, 8.835], [-4.916, -4.855, 8.835], [-9.458, -4.855, 8.835], [-7.187, -8.145, 8.835], [-11.729, -8.145, 8.835], [-8.3, -3.075, 10.004], [-3.757, -3.062, 10.018], [-6.022, -1.258, 10.012], [-1.485, -1.261, 10.023], [-8.294, -0.525, 9.994], [-3.752, -0.544, 10.05], [-6.027, -3.796, 10.006], [-10.568, -3.798, 10.015], [-7.105, -7.433, 11.133], [-11.65, -7.395, 11.078], [-4.841, -5.589, 11.042], [-9.382, -5.589, 11.108], [-7.125, -4.846, 11.095], [-2.56, -4.834, 11.092], [-4.837, -8.156, 11.086], [-9.374, -8.17, 11.142], [-5.969, -3.074, 12.291], [-10.475, -3.06, 12.31], [-8.214, -1.263, 12.258], [-3.664, -1.289, 12.426], [-5.965, -0.523, 12.318], [-1.382, -0.532, 12.36], [-8.234, -3.804, 12.329], [-3.69, -3.768, 12.368], [-4.754, -7.307, 13.254], [-9.325, -7.418, 13.349], [-7.056, -5.61, 13.272], [-11.592, -5.585, 13.286], [-4.762, -4.933, 13.158], [-9.326, -4.916, 13.418], [-6.976, -8.111, 13.47], [-11.581, -8.029, 13.28], [-13.96, -3.926, 15.24], [-12.747, -0.558, 15.61], [-15.436, -6.844, 15.752], [-10.982, -3.59, 15.378], [-9.875, -0.951, 14.846], [-12.15, -7.08, 15.68], [-17.089, -3.345, 14.85], [-15.355, -1.093, 14.797], [-18.345, -6.032, 15.785], [-15.601, -4.742, 18.033], [-14.064, -2.119, 17.968], [-17.018, -7.616, 18.277], [-12.489, -4.906, 17.991], [-11.017, -1.817, 17.992], [-13.928, -7.738, 18.206], [-18.595, -4.634, 18.249], [-17.077, -1.83, 17.794], [-19.881, -7.865, 18.096], [-14.039, -3.607, 20.734], [-12.525, -0.718, 20.734], [-15.553, -6.496, 20.734], [-11.011, -3.607, 20.734], [-9.497, -0.718, 20.734], [-12.525, -6.496, 20.734], [-17.067, -3.607, 20.734], [-15.553, -0.718, 20.734], [-18.581, -6.496, 20.734], [-15.553, -4.57, 23.303], [-14.039, -1.681, 23.303], [-17.067, -7.458, 23.303], [-12.525, -4.57, 23.303], [-11.011, -1.681, 23.303], [-14.039, -7.458, 23.303], [-18.581, -4.57, 23.303], [-17.067, -1.681, 23.303], [-20.095, -7.458, 23.303]]}, "structure_relaxed_by_DFT": {"cell_angstrom": [[-9.084, 0.0, 0.0], [-4.542, -8.666, 0.0], [0.0, 0.0, 28.803]], "elements": ["Ta", "Ta", "Ta", "Ta", "B", "B", "B", "B", "Ta", "Ta", "Ta", "Ta", "B", "B", "B", "B", "Ta", "Ta", "B", "B", "Ta", "Ta", "B", "B", "Ta", "Ta", "Ta", "Ta", "B", "B", "B", "B", "Ta", "Ta", "Ta", "Ta", "B", "B", "B", "B", "Ta", "Ta", "Ta", "Ta", "B", "B", "B", "B", "Ta", "Ta", "Ta", "Ta", "B", "B", "B", "B", "Ta", "Ta", "Ta", "Ta", "B", "B", "B", "B", "Zr", "Zr", "Zr", "Zr", "Zr", "Zr", "Zr", "Zr", "Zr", "Zr", "Zr", "Zr", "Zr", "Zr", "Zr", "Zr", "Zr", "Zr", "Zr", "Zr", "Zr", "Zr", "Zr", "Zr", "Zr", "Zr", "Zr", "Zr", "Zr", "Zr", "Zr", "Zr", "Zr", "Zr", "Zr", "Zr"], "positions_angstrom": [[-8.434, -3.059, 5.518], [-3.892, -3.059, 5.518], [-6.163, -1.276, 5.521], [-1.621, -1.276, 5.521], [-8.414, -0.603, 5.5], [-3.872, -0.603, 5.5], [-6.143, -3.732, 5.5], [-10.686, -3.732, 5.5], [-7.248, -7.443, 6.586], [-11.79, -7.443, 6.586], [-4.977, -5.557, 6.587], [-9.519, -5.557, 6.587], [-7.236, -4.923, 6.371], [-2.694, -4.923, 6.371], [-4.965, -8.078, 6.371], [-9.507, -8.078, 6.371], [-8.359, -1.273, 7.738], [-3.816, -1.273, 7.738], [-8.364, -3.8, 7.72], [-3.822, -3.8, 7.72], [-6.088, -3.06, 7.738], [-10.63, -3.06, 7.738], [-6.093, -0.533, 7.721], [-1.551, -0.533, 7.721], [-4.916, -7.405, 8.835], [-9.458, -7.405, 8.835], [-7.187, -5.595, 8.835], [-11.729, -5.595, 8.835], [-4.916, -4.855, 8.835], [-9.458, -4.855, 8.835], [-7.187, -8.145, 8.835], [-11.729, -8.145, 8.835], [-8.3, -3.073, 10.006], [-3.761, -3.066, 10.022], [-6.022, -1.258, 10.008], [-1.485, -1.267, 10.026], [-8.296, -0.525, 9.998], [-3.756, -0.546, 10.044], [-6.032, -3.797, 10.0], [-10.574, -3.792, 10.037], [-7.105, -7.427, 11.11], [-11.644, -7.389, 11.066], [-4.844, -5.589, 11.043], [-9.38, -5.586, 11.104], [-7.118, -4.838, 11.086], [-2.558, -4.839, 11.1], [-4.826, -8.158, 11.076], [-9.367, -8.168, 11.121], [-5.976, -3.078, 12.27], [-10.495, -3.058, 12.34], [-8.214, -1.254, 12.267], [-3.685, -1.265, 12.415], [-5.976, -0.521, 12.315], [-1.394, -0.539, 12.374], [-8.236, -3.786, 12.333], [-3.722, -3.783, 12.398], [-4.738, -7.356, 13.229], [-9.328, -7.39, 13.307], [-7.06, -5.611, 13.247], [-11.601, -5.602, 13.289], [-4.815, -4.983, 13.204], [-9.321, -4.908, 13.429], [-6.961, -8.095, 13.451], [-11.576, -8.014, 13.287], [-13.734, -3.565, 15.046], [-12.684, -0.39, 15.579], [-15.116, -6.651, 15.688], [-10.824, -3.688, 15.409], [-9.825, -0.926, 14.898], [-11.994, -7.034, 15.683], [-17.043, -3.357, 14.836], [-15.361, -1.041, 14.799], [-18.134, -6.08, 15.773], [-15.509, -4.649, 17.874], [-13.969, -2.104, 17.869], [-16.876, -7.577, 18.2], [-12.493, -4.886, 17.878], [-10.943, -1.896, 17.877], [-13.809, -7.873, 18.045], [-18.54, -4.68, 18.136], [-17.014, -1.931, 17.764], [-19.778, -7.91, 18.019], [-13.967, -3.596, 20.624], [-12.453, -0.707, 20.624], [-15.481, -6.484, 20.624], [-10.939, -3.596, 20.624], [-9.425, -0.707, 20.624], [-12.453, -6.484, 20.624], [-16.995, -3.596, 20.624], [-15.481, -0.707, 20.624], [-18.509, -6.484, 20.624], [-15.481, -4.558, 23.193], [-13.967, -1.67, 23.193], [-16.995, -7.447, 23.193], [-12.453, -4.558, 23.193], [-10.939, -1.67, 23.193], [-13.967, -7.447, 23.193], [-18.509, -4.558, 23.193], [-16.995, -1.67, 23.193], [-20.023, -7.447, 23.193]]}, "work_of_adhesion_is_capped": "The calculated work to part is larger than the metal's own work of cohesion, so the work of adhesion is the latter. The work to part is the interface's, and a margin of under about 0.1 J/m² doesn't settle which would break first.", "run_times": ["search of a film's placings with PET-MAD (100 atoms): 69 s on 16 vCPUs (AMD EPYC).", "r²SCAN+rVV10 relaxation of a slab, 5 runs (36 to 100 atoms): 46 to 276 s each on 16 vCPUs (AMD EPYC)."]}